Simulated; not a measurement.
{"formula": "La5Pd2Bi", "space_group": "I4/mcm", "property": "Bader charges", "method": {"name": "r²SCAN, with Bader's analysis of the density", "program": "our DFT code", "known_error": "In our tests on over 100 crystals, our DFT code's and VASP's mean charges of an element differed by 0.01 e in the median, and by about 0.3 e at most, in perchlorates, where our DFT code's match a calculation with all the electrons."}, "notes": ["Sites are numbered by element in the order of the structure's list, and are given only where an element's atoms differ by 0.05 e or more.", "A Bader charge is not an oxidation state: in a salt it's usually smaller, and in an alloy it also counts how the atoms share the space.", "Our own script averages the atoms' charges, and gives any maximum of the density on a bond between two like atoms of a non-metal or metalloid to those atoms.", "Electrons between the atoms, as in an electride, count as an atom's unless the density has a maximum there.", "The values leave out spin–orbit coupling."], "caution": "The crystal's structure or ground state is in some doubt; see the notes after the results.", "values": {"mean_charges_e": {"La": 1.09, "Pd": -1.83, "Bi": -1.78}, "charges_of_unlike_sites_e": {"La1": 1.16, "La2": 1.07}, "mean_basin_volumes_Å3": {"La": 27.4, "Pd": 31.4, "Bi": 44.1}}, "structure": {"cell": {"a": 8.322, "c": 14.078}, "sites": [["La", "4c", 0, 0, 0], ["La", "16l", 0.1535, 0.6535, 0.1394], ["Pd", "8h", 0.3598, 0.8598, 0], ["Bi", "4a", 0, 0, 0.25]], "relaxed_in": "r²SCAN", "starting_structure": "a calculated one from the Alexandria database"}, "ground_state": {"method": "r²SCAN", "program": "our DFT code", "energy_above_hull_meV_per_atom": 42, "magnetic_order": "ferromagnetic"}, "notes_on_the_results": {"notes": ["The remaining notes are on the crystal's structure and ground state.", "DFT often gives a metal weak moments that the real one lacks, so this one's may not be real."]}, "run_times": {"this_property": ["Our DFT code, r²SCAN single point with Bader charges, 2 runs (16 atoms, 200 k-points, spin-polarised): 92 s to 1.9 min each on 16 vCPUs (Intel Xeon)."]}}